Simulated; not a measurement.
{"formula": "C3H12NNaO8P2", "space_group": "P-1", "property": "point defect", "of": {"defect": "P vacancy", "site": ["P", "2i", 0.3518, 0.744, 0.457]}, "method": {"name": "r²SCAN+rVV10 supercell at one k-point, searched from several starting structures in PBEsol, corrected for its size, and set against HSE06's band edges", "program": "VASP 6.6.1, with our DFT code for the band edges and the permittivity, and pydefect 0.10.1 for the correction"}, "notes": ["Charges from +3 to −3 were calculated, in a supercell of 108 atoms whose images lie 9.7 Å apart. There, at one mean-value k-point, away from Γ, VASP relaxed 25 defect structures with PBEsol, and then, with r²SCAN+rVV10, the best at each charge that the defect held. A relaxation stops, often at its first step in the second functional, once it is predicted to gain under 4 meV more in the first or 8 meV in the second, and that gain is counted. One that runs out of steps may have up to 50 meV left. The size correction (after Kumagai and Oba) uses a static permittivity of 4.3 to 5.6 by axis. Of two sites it is on the one that is lowest at a charge of +1, by 0.54 eV in PBEsol. Its other charges were started only there, and on another site its levels may differ.", "Only the nearest neighbours are listed, so longer bonds may be left out.", "The remaining notes are on the crystal's structure and ground state.", "The gap in r²SCAN+rVV10 is typically 20 to 30% too narrow, by our tests."], "caution": "Some of these results are doubtful; see the notes after them.", "values": {"stable_charges": null, "transition_levels": null, "formation_energy_with_fermi_level_at_valence_band_top_eV": null, "formation_energy_with_fermi_level_in_mid_gap_eV": null}, "structure": {"cell": {"a": 5.827, "b": 9.062, "c": 9.229, "alpha": 85.86, "beta": 77.03, "gamma": 87.71}, "sites": [["Na", "2i", 0.2012, 0.3996, 0.3808], ["C", "2i", 0.1155, 0.0143, 0.8091], ["C", "2i", 0.1696, 0.9446, 0.6597], ["C", "2i", 0.3363, 0.8088, 0.6459], ["P", "2i", 0.2363, 0.6614, 0.7929], ["P", "2i", 0.3518, 0.744, 0.457], ["O", "2i", 0.0177, 0.3701, 0.1955], ["O", "2i", 0.1587, 0.6387, 0.4594], ["O", "2i", 0.261, 0.7279, 0.942], ["O", "2i", 0.3567, 0.8772, 0.3472], ["O", "2i", 0.3603, 0.2997, 0.9727], ["O", "2i", 0.3962, 0.3389, 0.5783], ["O", "2i", 0.4133, 0.5331, 0.7595], ["O", "2i", 0.4305, 0.1597, 0.3411], ["N", "2i", 0.0133, 0.1656, 0.7876], ["H", "2i", -0.0154, 0.9519, 0.8908], ["H", "2i", 0.0045, 0.9144, 0.6333], ["H", "2i", 0.0432, 0.785, 0.113], ["H", "2i", 0.1352, 0.2316, 0.7167], ["H", "2i", 0.1321, 0.8414, 0.2604], ["H", "2i", 0.2483, 0.0284, 0.5735], ["H", "2i", 0.2291, 0.3285, 0.0559], ["H", "2i", 0.2725, 0.0255, 0.8525], ["H", "2i", 0.3809, 0.3856, 0.9002], ["H", "2i", 0.4251, 0.7161, 0.9705], ["H", "2i", 0.3958, 0.4235, 0.6462], ["H", "2i", 0.4124, 0.0509, 0.3424]], "relaxed_in": "r²SCAN+rVV10", "starting_structure": "a measured one from the Crystallography Open Database"}, "ground_state": {"method": "r²SCAN+rVV10", "program": "our DFT code", "energy_above_hull_meV_per_atom": 109, "magnetic_order": "none"}, "notes_on_the_results": {"notes": ["The band edges are HSE06's, by our DFT code, 6.7 eV apart. Aligned by the mean electrostatic potential, HSE06's valence-band top lies 0.72 eV below r²SCAN+rVV10's, and its conduction-band bottom 0.44 eV above r²SCAN+rVV10's, whose gap is 5.52 eV with the supercell's settings. Unless it is said below, a deep level stays put while those edges move, so its depth changes by that edge's shift.", "The defect's levels aren't settled, since at a charge of +3, 0 and −3 a run didn't finish or didn't settle.", "The study goes on without counting those runs of the defect, so none of the numbers below is settled. That leaves no calculated state at a charge of +3, though one there may be stable. It may lie far lower, so any formation energy below may be far too high, and any charge beyond those that were calculated is a guess. The perfect crystal itself may gain by the distortion that one of the defect's states sets off. As the Fermi level rises through the gap, the defect's charge goes from +2 to +1, then −1, then −2, then −3. (+2/+1) lies 0.95 eV above the valence-band top and 5.73 eV below the conduction-band bottom. (+1/−1) lies 3.30 eV above the valence-band top and 3.38 eV below the conduction-band bottom. It takes more than one electron at once (negative U), and there the charge 0 lies 0.16 eV higher. (−1/−2) lies 4.57 eV above the valence-band top and 2.10 eV below the conduction-band bottom. (−2/−3) lies 4.58 eV above the valence-band top and 2.10 eV below the conduction-band bottom.", "At a charge of +1, one H atom nearby moves 2.5 Å towards the site, and then has 1 O at 0.98 Å, while one other H atom moves 1.7 Å towards the site, and 7 atoms have between them formed 2 H–O bonds of 0.98 Å, 1 C–O bond of 1.34 Å and 1 O–P bond of 1.66 Å. At a charge of +2, with one unpaired electron and 55% of the atoms' spin on one O, one H atom nearby moves 2.6 Å towards the site, and then has 1 O at 0.99 Å, while one other H atom moves 1.6 Å towards the site, and 7 atoms have between them formed 2 H–O bonds of 0.98 Å, 1 C–O bond of 1.34 Å and 1 O–P bond of 1.67 Å. At a charge of −1, one O atom nearby moves 2.4 Å, into the empty site, and then has 1 C at 1.33 Å, while one other O atom moves 2.3 Å away from the site, and 7 atoms have between them formed 2 H–O bonds of 0.97 to 1.02 Å, 1 C–O bond of 1.33 Å and 1 O–P bond of 1.66 Å. At a charge of −2, with one unpaired electron and 68% of the atoms' spin on one C, one O atom nearby moves 2.3 Å away from the site, and then has 2 H at 0.99 Å, while one other O atom moves 2.1 Å, and 7 atoms have between them formed 2 H–O bonds of 0.97 to 1.01 Å, 1 C–O bond of 1.40 Å and 1 O–P bond of 1.61 Å. At a charge of −3, one O atom nearby moves 1.9 Å away from the site, and then has 2 H at 0.99 Å, while one other O atom moves 1.2 Å away from the site, and 6 atoms have between them formed 2 H–O bonds of 0.99 Å and 1 C–O bond of 1.34 Å.", "Formation energy, not settled: 2.99 eV with the Fermi level in mid-gap (−1.21 eV at the valence-band top and −4.55 eV at the conduction-band bottom), with a chemical potential, counted from the element at 0 K, of −2.32 eV for P, in equilibrium with elemental C, solid CH₄ from the Materials Project, solid NaH₂PO₄ from the Materials Project, solid NH₄H₂PO₄ from the Materials Project, solid (NH₄)₂HPO₄ from the Materials Project and solid NaH₂PO₄·2H₂O from the Materials Project. By these energies the crystal can't form from H₂, N₂ and O₂ at 1000 K and 1 bar (−0.71 eV for H, −1.03 eV for N and −1.10 eV for O), so, of the growths that its competing phases allow, the one that needs the least of those gases is taken, whether or not it is the best. Under the conditions that favour it least, it costs 1.02 eV more. Where the energy is below zero, the defect would form until it had moved the Fermi level. These energies put the crystal 109 meV per atom above its competing phases of other formulas, so it is taken as level with them, which narrows the chemical potentials' range or fixes them.", "At a charge of 0 the defect can capture a hole from the valence-band top, which frees 3.46 eV. Its luminescence isn't settled, since its levels aren't, so these numbers are only for information. The atoms then move, by 3.9 amu^½ Å in mass-weighted distance, and give 2.19 eV to phonons, so the emission peaks at 1.27 eV. Of that relaxation, 0.43 eV is the correction for the cell's size, mostly for the ions' polarisation beyond it. The motion and its forces are only those within the cell. By the forces that set off that motion, the phonons' mean energy is 101 meV, and so the Huang–Rhys factor is 22. That makes the band 1.11 eV wide at half its height in the cold, and 1.13 eV at 300 K. The two states' parabolas cross 0.19 eV up, which is the classical barrier to capture without light. Any error in HSE06's gap passes into these energies. This capture is at the level (+1/0), 3.46 eV above the valence-band top and 3.21 eV below the conduction-band bottom. That isn't among the levels above, since the state at a charge of 0 misses being stable by 0.16 eV where it comes nearest. In that state, with one unpaired electron and 66% of the atoms' spin on one C, one H atom nearby moves 2.4 Å towards the site, and then has 1 O at 0.98 Å, while one other H atom moves 1.7 Å towards the site, and 7 atoms have between them formed 2 H–O bonds of 0.98 Å, 1 C–O bond of 1.39 Å and 1 O–P bond of 1.62 Å.", "At a charge of 0 and −3 at least one starting structure didn't settle, or rearranged the whole cell, and is left out."], "on_the_method": {"known_error": "This sort of defect wasn't checked systematically, but donors' levels deeper than 0.1 eV were 0.4 eV from measured ones on average, and anion vacancies' 0.6 eV; formation energies were 0.5 eV off for Schottky and Frenkel pairs, nearly all in halides, and a like calculation of neutral oxygen vacancies was 0.8 eV off."}}, "run_times": {"this_property": ["Our DFT code, r²SCAN single point, 2 runs (54 atoms): 8 s (24 k-points) and 18 s (84 k-points) on 16 vCPUs (AMD EPYC).", "Our DFT code, r²SCAN single point with band energies, 2 runs (54 atoms, 24 k-points): 17 s (bands at 29 k-points) and 20 s (bands at 85 k-points) on 16 vCPUs (AMD EPYC).", "Our DFT code, HSE06 single point (54 atoms, 12 k-points): 1.9 min on 16 vCPUs (AMD EPYC).", "Our DFT code, r²SCAN single point with band energies (54 atoms, 40 k-points, bands at 4 k-points): 12 s on 16 vCPUs (AMD EPYC).", "Our DFT code, r²SCAN DFPT Γ-point phonons, permittivity and Born charges with their ground state (54 atoms, 24 k-points, further k-points of its own for the field's response): 2.5 min on 16 vCPUs (AMD EPYC).", "pydefect, finite-size charge corrections, 35 runs: 2 to 4 s each on 4 vCPUs, summing to 90 s.", "Its runs, timed or not, include those on the perfect crystal, and any on an element, but not those behind its hull of competing phases."]}}